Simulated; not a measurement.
{"formula": "Y2Pd2Zn15", "space_group": "R-3m", "property": "relaxed structure and formation energy", "method": {"name": "r²SCAN", "program": "dft", "known_error": "On alloys and other crystals with few anions or none in our tests, it missed measured formation enthalpies by 0.05 eV per atom and volumes by 1.5% on average. Its competing phases and elements may have used any of our builds. Put on one zero, their energies agreed within 0.13 meV per atom in nine of ten, but about one magnetic run in fifty ended in another state."}, "notes": ["A learned potential took the relaxation's first steps, and DFT finished it. No distortion of lower symmetry was looked for, except any that an order of spins or orbitals brings, so the crystal may be unstable against one.", "The hull is built from a list of measured and predicted phases of these elements, in the same method. Most of those were relaxed by a learned potential and then loosely by DFT, which in a few left the potential's cell as it was.", "In our tests the cohesive energies of 22 transition metals missed by 0.4 eV per atom on average, and a compound carries its elements' errors in proportion.", "The states at the Fermi level are averaged over about 0.1 eV.", "A label such as Zn1 counts that element's sites, in the structure's order.", "The formation energy is relative to hcp Y (ferromagnetic in r²SCAN, unlike the real metal; the moments lower that metal by about 40 meV per Y atom), fcc Pd (ferromagnetic in r²SCAN, unlike the real metal; the moments lower that metal by about 10 meV per Pd atom) and hcp Zn.", "Our list of phases has no other structure of this formula, so none was compared."], "structure": {"cell": {"a": 8.898, "c": 12.893}, "sites": [["Y", "6c", 0, 0, 0.3384], ["Pd", "6c", 0, 0, 0.1099], ["Zn", "9d", 0.5, 0, 0.5], ["Zn", "18f", 0.2888, 0, 0], ["Zn", "18h", 0.1636, 0.8364, 0.4862]], "relaxed_in": "r²SCAN", "before_relaxation": {"source": "a calculated one from the Alexandria database", "space_group": "R-3m", "cell": {"a": 8.979, "c": 13.164}, "sites": [["Y", "6c", 0, 0, 0.3372], ["Pd", "6c", 0, 0, 0.1095], ["Zn", "9d", 0.5, 0, 0.5], ["Zn", "18f", 0.2892, 0, 0], ["Zn", "18h", 0.1638, 0.8362, 0.4849]]}}, "values": {"formation_energy_eV_per_atom": -0.374, "energy_above_hull_meV_per_atom": 6, "cohesive_energy_eV_per_atom": 2.4, "band_gap_eV": 0.0, "states_at_fermi_level_per_eV_per_atom": 0.36, "unenhanced_sommerfeld_coefficient_mJ_per_K2_per_mol_of_atoms": 0.84, "density_g_per_cm3": 7.73, "volume_Å3_per_atom": 15.51, "magnetic_order": "none", "dimensions_of_bonding": 3, "is_polar": false, "nearest_neighbours_Å": {"Zn–Zn": 2.53, "Pd–Zn": 2.67, "Y–Pd": 2.95}, "neighbours": {"Y": "1 Pd at 2.95 Å and 18 Zn at 3.16 to 3.39 Å", "Pd": "12 Zn (3 at 2.67, 3 at 2.77 and 6 at 2.93 Å), 1 Pd at 2.83 Å and 1 Y at 2.95 Å", "Zn1": "8 Zn (4 at 2.53 and 4 at 2.60 Å), 2 Pd at 2.67 Å and 2 Y at 3.39 Å [icosahedron]", "Zn2": "8 Zn at 2.53 to 2.72 Å, 2 Pd at 2.93 Å and 2 Y at 3.18 Å [distorted icosahedron]", "Zn3": "8 Zn at 2.55 to 2.72 Å, 1 Pd at 2.77 Å and 3 Y (1 at 3.16, 1 at 3.32 and 1 at 3.39 Å) [distorted icosahedron]"}, "lowest_mixture_of_other_formulas": [{"formula": "Y2PdZn16", "space_group": "R3m", "share_of_atoms": 0.789, "formation_energy_eV_per_atom": -0.332, "structure_is_from": "Alexandria"}, {"formula": "YPd2Zn3", "space_group": "P6/mmm", "share_of_atoms": 0.133, "formation_energy_eV_per_atom": -0.668, "structure_is_by_analogy": true}, {"formula": "PdZn3", "space_group": "I4/mmm", "share_of_atoms": 0.078, "formation_energy_eV_per_atom": -0.376, "structure_is_from": "the Materials Project"}], "energy_above_that_mixture_meV_per_atom": 6}, "notes_on_the_results": {"notes": ["The relaxed crystal is itself among the listed phases, one from Alexandria.", "No lower state came from starting with parallel spins."]}, "run_times": {"relaxation_and_ground_state": ["The learned potential PET-MAD, first guess at the structure, which DFT may not use (19 atoms): 16 s on 4 vCPUs (AMD EPYC).", "r²SCAN single point, 2 runs (19 atoms): 23 s (32 k-points, spin-polarised) and 24 s (112 k-points, light settings) on 4 vCPUs (Intel Xeon).", "r²SCAN single point, 3 runs (19 atoms): from 5 s to 12 s (both of those: 112 k-points, spin-polarised, light settings) on 16 vCPUs, summing to 23 s.", "r²SCAN relaxation (19 atoms, 175 k-points, 5 steps): 7 s on 16 vCPUs (AMD EPYC).", "r²SCAN single point with band energies (19 atoms, 175 k-points, bands at 98 k-points): 23 s on 16 vCPUs (Intel Xeon).", "Together these used 18 vCPU-minutes."]}}